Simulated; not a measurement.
{"formula": "CeCBr", "space_group": "C2/m", "property": "relaxed structure and formation energy", "method": {"name": "r²SCAN+rVV10", "program": "dft", "known_error": "On layered crystals in our tests, it missed measured formation enthalpies by 0.08 eV per atom and volumes by 1.9% on average. Its competing phases and elements may have used any of our builds. Put on one zero, their energies agreed within 0.13 meV per atom in nine of ten, but about one magnetic run in fifty ended in another state."}, "notes": ["A learned potential took the relaxation's first steps, and DFT finished it. No distortion of lower symmetry was looked for, except any that an order of spins or orbitals brings, so the crystal may be unstable against one.", "The hull is built from a list of measured and predicted phases of these elements, in the same method. Most of those were relaxed by a learned potential and then loosely by DFT, which in a few left the potential's cell as it was.", "Our list of phases has no other structure of this formula, so none was compared.", "r²SCAN leaves the 4f electron of trivalent Ce at the Fermi level, which can make an insulator a metal. A partly filled 4f shell has several states in r²SCAN, and a calculation can end in one that is up to 0.1 eV per atom above the lowest.", "Beside the open 4f shell of trivalent Ce, Eu or Yb, the gap in r²SCAN+rVV10 usually opens at the 4f levels, and was 4 to 8 times too narrow in our tests on five oxides.", "r²SCAN+rVV10 can choose the wrong magnetic order, or give one to a crystal that really has none.", "The moment on Ce is the spin alone, without the orbital moment, which opposes the spin and is usually larger."], "structure": {"cell": {"a": 7.38, "b": 3.887, "c": 9.899, "beta": 93.68}, "sites": [["Ce", "4i", 0.1477, 0, 0.1475], ["C", "4i", 0.4215, 0, 0.0304], ["Br", "4i", 0.1683, 0, 0.6569]], "relaxed_in": "r²SCAN+rVV10", "before_relaxation": {"source": "a calculated one, made by putting other elements into a structure from the Materials Project or the Crystallography Open Database and relaxing it with the learned potential PET-OMat", "space_group": "C2/m", "cell": {"a": 7.323, "b": 3.902, "c": 10.385, "beta": 94.89}, "sites": [["Ce", "4i", 0.1487, 0, 0.1358], ["C", "4i", 0.4226, 0, 0.0321], ["Br", "4i", 0.1633, 0, 0.6775]]}}, "values": {"formation_energy_eV_per_atom": -1.255, "energy_above_hull_meV_per_atom": 13, "cohesive_energy_eV_per_atom": 5.77, "band_gap_eV": 0.06, "gap_is_direct": false, "least_direct_gap_eV": 0.29, "density_g_per_cm3": 5.44, "volume_Å3_per_atom": 23.61, "magnetic_order": "antiferromagnetic", "kind_of_order_is_decided_in_this_method": true, "net_moment_μB_per_formula_unit": 0.0, "dimensions_of_bonding": 2, "is_polar": false, "nearest_neighbours_Å": {"C–C": 1.34, "Ce–C": 2.39, "Ce–Br": 3.01}, "neighbours": {"Ce": "5 C (1 at 2.39, 2 at 2.65 and 2 at 2.77 Å) and 3 Br (2 at 3.01 and 1 at 3.12 Å)", "C": "1 C at 1.34 Å and 5 Ce (1 at 2.39, 2 at 2.65 and 2 at 2.77 Å)", "Br": "3 Ce (2 at 3.01 and 1 at 3.12 Å)"}, "shortest_distances_of_other_pairs_Å": {"Ce–Ce": 3.53}, "lowest_mixture_of_other_formulas": [{"formula": "Ce3C2Br3", "space_group": "C222_1", "share_of_atoms": 0.889, "formation_energy_eV_per_atom": -1.427, "structure_is_from": "the Materials Project"}, {"formula": "C", "share_of_atoms": 0.111}], "energy_above_that_mixture_meV_per_atom": 13}, "notes_on_the_results": {"notes": ["Through its 5 C and 3 Br, Ce shares faces with 3 Ce, and edges with 8 Ce.", "The strongest bonds, judged by their lengths, form layers, and the shortest contact between those is Br–Br at 3.85 Å.", "The formation energy is relative to fcc Ce, graphite and solid Br₂.", "The band gap is indirect, from a point near k = (1, 0.22, −0.04) to a point near k = (0, 0.19, 0). The least direct gap lies at a point near k = (1, 0.19, 0). Here k is in the reciprocal axes of the conventional cell."]}, "run_times": {"relaxation_and_ground_state": ["r²SCAN+rVV10 single point, 3 runs (6 atoms): from 12 s (225 k-points, light settings) to 30 s (225 k-points, spin-polarised, light settings) on 4 vCPUs (Intel Xeon), summing to 55 s.", "r²SCAN+rVV10 single point, 9 runs (spin-polarised, light settings): from 10 s to 37 s (both of those: 12 atoms, 120 k-points) on 16 vCPUs (Intel Xeon), summing to 2.9 min.", "r²SCAN+rVV10 relaxation, 6 runs: from 27 s (12 atoms, 150 k-points, spin-polarised, 7 steps) to 81 s (6 atoms, 288 k-points, spin-polarised, 6 steps) on 16 vCPUs (Intel Xeon), summing to 4.6 min.", "r²SCAN+rVV10 single point (6 atoms, 225 k-points, spin-polarised, light settings): 2.2 min on 4 vCPUs (Intel Xeon).", "r²SCAN+rVV10 single point, 5 runs (spin-polarised, light settings): from 28 s (12 atoms, 120 k-points) to 94 s (24 atoms, 60 k-points) on 16 vCPUs, summing to 4.5 min.", "r²SCAN+rVV10 relaxation (6 atoms, 676 k-points, spin-polarised, 8 steps): 2.8 min on 16 vCPUs (AMD EPYC).", "r²SCAN+rVV10 single point with band energies, 2 runs (6 atoms, 676 k-points, spin-polarised): 27 s (bands at 31 k-points) and 57 s (bands at 434 k-points) on 16 vCPUs (Intel Xeon).", "Together these used 4.5 vCPU-hours."]}}